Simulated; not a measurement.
{"formula": "Ni2CoS4", "space_group": "Fd-3m", "property": "phonon spectrum", "method": {"name": "harmonic phonons by finite displacements in r²SCAN", "program": "The DFT code for the forces and phonopy 4.13 for the interpolation, with our own scripts for the force constants and sums", "known_error": "In our tests on crystals that r²SCAN makes magnetic metals, the highest optical frequency at Γ, without any longitudinal shift, was typically 4% from the measured one and at worst 19% (12 crystals), but it gave a stable ferromagnet (hcp Co) a large imaginary mode in two programs."}, "notes": ["The force constants are from frozen waves at 3 distinct wavevectors, on a superlattice that is at least 13 Å across.", "The electrons are smeared by 0.15 eV, which weakens any anomaly that comes from the Fermi surface.", "The sums over the modes are given whether or not the crystal survives to each temperature, and leave out anharmonicity, thermal expansion, the electrons' part and the spins' part.", "The forces are those of its calculated ferrimagnetic order at 0 K.", "The k-points can move a metal's low modes far: in our tests a denser mesh raised one by half in one metal, and made a large imaginary one real in another.", "An instability that the Fermi surface causes between the calculated wavevectors could be missed, as could a weak one to a uniform strain.", "The Debye temperature is that of a Debye spectrum with the same mean frequency, and can lie far from the usual one, which rests on the sound waves.", "The dispersion's lines are in the reciprocal axes of the conventional cell, and run from Γ up to the wave that doubles the primitive cell. A point with * is interpolated, which is least sure for the lowest branches, and can make a real mode imaginary.", "The remaining notes are on the crystal's structure and ground state.", "A real form can lie above another if it is made at high pressure or temperature. DFT can also misrank two forms, as r²SCAN puts rutile above anatase, and hcp Co above bcc.", "Without a U, r²SCAN can turn an insulating sulfide or selenide with moments into a metal, as r²SCAN did GaV₄S₈ in our tests, though most such metals had no gap in HSE06 either.", "r²SCAN can give a metal moments that are too large, or that the real one lacks, and can choose the wrong order."], "caution": "The crystal's structure or ground state is in some doubt; see the notes after the results.", "structure": {"origin_choice": 2, "cell": {"a": 9.505}, "sites": [["Ni", "16c", 0, 0, 0], ["Co", "8b", 0.375, 0.375, 0.375], ["S", "32e", 0.242, 0.242, 0.242]], "relaxed_in": "r²SCAN", "starting_structure": "a calculated one from the Materials Project"}, "values": {"has_imaginary_modes": false, "highest_frequency_cm-1": 387, "optical_frequencies_at_gamma_cm-1": [145, 145, 145, 150, 150, 150, 152, 152, 152, 212, 212, 220, 220, 220, 236, 236, 248, 248, 248, 268, 283, 283, 283, 311, 311, 311, 324, 324, 334, 334, 334, 335, 335, 335, 352, 364, 364, 364, 378], "frequencies_at_zone_boundary_cm-1": {"L": [82, 82, 104, 104, 140, 145, 145, 152, 166, 168, 181, 185, 185, 207, 207, 227, 227, 235, 235, 241, 246, 270, 270, 271, 271, 281, 294, 294, 295, 308, 319, 319, 326, 326, 333, 344, 344, 344, 359, 359, 380, 386], "X": [100, 100, 116, 116, 153, 153, 156, 156, 175, 175, 182, 182, 182, 182, 211, 211, 220, 220, 237, 237, 267, 267, 272, 272, 276, 276, 287, 287, 308, 308, 309, 309, 319, 319, 319, 319, 347, 347, 355, 355, 386, 386]}, "dispersion_cm-1": {"(ζ, 0, 0)": {"ζ = 0": [0, 0, 0, 145, 145, 145, 150, 150, 150, 152, 152, 152, 212, 212, 220, 220, 220, 236, 236, 248, 248, 248, 268, 283, 283, 283, 311, 311, 311, 324, 324, 334, 334, 334, 335, 335, 335, 352, 364, 364, 364, 378], "ζ = 1/2*": [58, 58, 91, 139, 139, 142, 146, 146, 161, 161, 161, 162, 201, 214, 226, 230, 232, 232, 237, 239, 239, 250, 253, 286, 286, 290, 297, 297, 308, 313, 318, 324, 324, 324, 326, 337, 343, 343, 362, 362, 376, 384], "ζ = 1": [100, 100, 116, 116, 153, 153, 156, 156, 175, 175, 182, 182, 182, 182, 211, 211, 220, 220, 237, 237, 267, 267, 272, 272, 276, 276, 287, 287, 308, 308, 309, 309, 319, 319, 319, 319, 347, 347, 355, 355, 386, 386]}, "(ζ, ζ, 0)": {"ζ = 0": [0, 0, 0, 145, 145, 145, 150, 150, 150, 152, 152, 152, 212, 212, 220, 220, 220, 236, 236, 248, 248, 248, 268, 283, 283, 283, 311, 311, 311, 324, 324, 334, 334, 334, 335, 335, 335, 352, 364, 364, 364, 378], "ζ = 1/2*": [75, 85, 116, 125, 136, 138, 144, 152, 158, 159, 163, 193, 201, 210, 216, 218, 223, 236, 238, 240, 246, 250, 264, 277, 284, 289, 292, 294, 298, 310, 316, 317, 318, 326, 335, 338, 345, 347, 355, 356, 382, 386], "ζ = 1": [100, 100, 116, 116, 153, 153, 156, 156, 175, 175, 182, 182, 182, 182, 211, 211, 220, 220, 237, 237, 267, 267, 272, 272, 276, 276, 287, 287, 308, 308, 309, 309, 319, 319, 319, 319, 347, 347, 355, 355, 386, 386]}, "(ζ, ζ, ζ)": {"ζ = 0": [0, 0, 0, 145, 145, 145, 150, 150, 150, 152, 152, 152, 212, 212, 220, 220, 220, 236, 236, 248, 248, 248, 268, 283, 283, 283, 311, 311, 311, 324, 324, 334, 334, 334, 335, 335, 335, 352, 364, 364, 364, 378], "ζ = 1/4*": [46, 46, 86, 132, 132, 145, 146, 146, 151, 163, 166, 166, 211, 211, 227, 229, 229, 230, 234, 234, 249, 249, 256, 287, 288, 288, 301, 301, 304, 316, 320, 320, 329, 329, 335, 341, 341, 347, 362, 362, 374, 383], "ζ = 1/2": [82, 82, 104, 104, 140, 145, 145, 152, 166, 168, 181, 185, 185, 207, 207, 227, 227, 235, 235, 241, 246, 270, 270, 271, 271, 281, 294, 294, 295, 308, 319, 319, 326, 326, 333, 344, 344, 344, 359, 359, 380, 386]}}, "density_of_states": {"bin_width_cm-1": 20, "percent_of_modes": [0, 0, 1, 1, 2, 3, 4, 10, 5, 4, 6, 9, 7, 4, 10, 10, 8, 9, 2, 4]}, "mean_frequency_cm-1": 246, "mean_frequency_by_element_cm-1": {"Ni": 218, "Co": 202, "S": 272}, "debye_temperature_of_the_mean_frequency_K": 472, "widest_gap_cm-1": 0, "zero_point_energy_meV_per_atom": 45.8, "vibrational_free_energy_meV_per_atom": {"50 K": 46, "100 K": 44, "200 K": 33, "298 K": 13, "600 K": -91, "1000 K": -286}, "vibrational_entropy_J_per_K_mol_atoms": {"50 K": 1.1, "100 K": 5.4, "200 K": 15.8, "298 K": 24.0, "600 K": 40.3, "1000 K": 52.8}, "isochoric_heat_capacity_J_per_K_mol_atoms": {"50 K": 2.9, "100 K": 10.4, "200 K": 19.1, "298 K": 22.0, "600 K": 24.2, "1000 K": 24.7}, "isochoric_specific_heat_at_298_K_J_per_g_K": 0.505, "mean_on_site_force_constant_N_per_m": {"Ni": 185, "Co": 166, "S": 151}, "rms_displacement_along_one_axis_at_298_K_Å": {"Ni": 0.072, "Co": 0.076, "S": 0.078}, "rms_displacement_along_one_axis_at_0_K_Å": {"Ni": 0.04, "Co": 0.041, "S": 0.047}}, "ground_state": {"method": "r²SCAN", "program": "dft", "energy_above_hull_meV_per_atom": 38, "magnetic_order": "ferrimagnetic"}, "notes_on_the_results": {"notes": ["The zone's boundary is listed only where a wave doubles the cell. The softest mode there has 43% of its kinetic energy on Ni, 43% on S and 13% on Co, and moves the atoms mostly across the wavevector. Ni moves furthest.", "The spectrum has no gap wider than 6 cm⁻¹.", "The remaining notes are on the crystal's structure and ground state.", "The crystal lies 38 meV per atom above another structure of this formula, one from the Materials Project in space group Imma."]}, "run_times": {"this_property": ["r²SCAN single point, 15 runs (spin-polarised): from 12 s (14 atoms, 8×8×8 k-mesh) to 5.1 min (28 atoms, 256 k-points) on 16 vCPUs, summing to 46 min.", "phonopy, phonon spectrum and thermal properties from given force constants (14 atoms): 2 s on 4 vCPUs (AMD EPYC).", "phonopy, phonon density of states from given force constants (14 atoms): 2 s on 4 vCPUs (AMD EPYC).", "phonopy, phonon dispersion from given force constants (14 atoms): 1 s on 4 vCPUs (AMD EPYC).", "Together these used 12 vCPU-hours."]}}